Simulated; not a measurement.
{"formula": "CuAg6", "space_group": "C2/m", "property": "optical response and colour of a metal", "method": {"name": "r²SCAN", "program": "dft", "known_error": "In our tests on 21 metals, its reflectance near 633 nm missed the measured one by 4 percentage points in the median, but by 19 to 28 in copper, TiN and AuAl₂, and in an earlier test by 38 in VN."}, "notes": ["The spectrum is that of independent particles, without local fields or spin–orbit coupling. The free electrons' damping isn't calculated, but taken as 0.1 eV. The transitions between bands are smeared by 0.1 eV, and their lifetimes, which would smooth peaks and dips, are left out.", "A reflectance is a flat surface's at normal incidence, and the colour is that of its mirror reflection in daylight. They and ε are means over polarisations. The film is free-standing and has that mean ε, and the sunlight is AM1.5G. The sphere is far smaller than the wavelength, and a value for a range is a mean over photon energy.", "r²SCAN puts the filled d bands of Ag too high, so any transitions from them begin too low, in a true metal by some tenths of an eV.", "The lowest plasmon is taken as the first energy at which ε₁ rises through zero with an ε₂ under 2, or under 5 if that zero is sharp."], "caution": "The crystal's structure or ground state is in some doubt; see the notes after the results.", "values": {"unscreened_plasma_energy_of_free_electrons_eV": 8.73, "least_unscreened_plasma_energy_over_polarisations_eV": 8.66, "polarisation_of_plasmon_and_onset": "none, as they are those of the mean ε", "lowest_plasmon_eV": null, "interband_onset_eV": null, "reflectance_percent": {"450 nm": 71, "550 nm": 89, "633 nm": 96, "650 nm": 96}, "permittivity_at_633_nm": {"ε1": -16, "ε2": 1.4}, "interband_ε2": {"0.5 eV": 21, "0.75 eV": 5.1, "1 eV": 1.9, "1.25 eV": 0.95, "1.5 eV": 0.55, "2 eV": 0.46, "3 eV": 2.2, "5 eV": 4.0}, "plasmonic_quality_−ε1/ε2_at_633_nm": 11, "colour_CIELAB": {"L*": 96, "a*": 0, "b*": 13, "C*": 13}, "sunlight_absorbed_by_an_opaque_piece_percent": 11, "daylight_through_a_10_nm_film_percent": 59, "width_of_hyperbolic_range_eV": 0.0, "absorption_of_a_small_sphere_in_water_um2_per_um3": {"400 to 700 nm": 45, "700 to 1350 nm": 0.43}, "mean_interband_ε2_from_800_to_2500_nm": 4.1}, "structure": {"cell": {"a": 9.566, "b": 2.872, "c": 8.42, "beta": 93.98}, "sites": [["Cu", "2a", 0, 0, 0], ["Ag", "4i", 0.1396, 0, 0.5698], ["Ag", "4i", 0.299, 0, 0.1356], ["Ag", "4i", 0.4226, 0, 0.7297]], "relaxed_in": "r²SCAN", "starting_structure": "a calculated one from the Open Quantum Materials Database"}, "ground_state": {"method": "r²SCAN", "program": "dft", "energy_above_hull_meV_per_atom": 49, "magnetic_order": "none"}, "notes_on_the_results": {"notes": ["The free electrons' plasma energy is 8.73 eV (8.8 at 28° from a, 8.8 along b and 8.7 at 24° from c). The mean ε₁ first rises through zero at 3.52 eV, but with an ε₂ of 3.4 that is too damped to count as a plasmon. With such a loss a zero counts only if its width is under a fifth of its energy, and this one's width is 1.61 eV. The mean ε has no plasmon up to 23 eV.", "Up to 8 eV, the mean ε₂ of the transitions between bands has a local peak of 5.7 at 4.0 eV. It is already over 1 at 0.3 eV, the lowest energy that is looked at, so no onset is given. But it falls under 1 higher up. Counting only energies below 5 eV, it stays there longest from 1.23 eV, and that stretch ends at 2.15 eV.", "Between 0.5 and 5 eV, a small sphere of it in water absorbs with its most prominent peak at 3.06 eV, where its cross-section for each volume is 136 μm² per μm³ and ε is −3.4 + 2.2i for the polarisation that absorbs most. The sphere's plasmon needs ε₁ near −3.5 and a small ε₂.", "From 3.46 eV to 3.58 eV, ε₁ is negative for one polarisation and positive for another, and that is the widest of several such stretches. But to count as hyperbolic it has to be larger in size than ε₂ in both, and no such range is 0.05 eV wide. Within that stretch it comes nearest at 3.50 eV, where ε is −0.25 + 3.1i along b and 0.27 + 3.4i at 41° from c.", "The remaining notes are on the crystal's structure and ground state.", "Another structure of this formula, one from OQMD in space group I4/mmm, lies 10 meV per atom below the crystal."]}, "run_times": {"this_property": ["r²SCAN single point with independent-particle optics (7 atoms, 540 k-points, 104 bands, k·p interpolation between the k-points): 3.6 min on 4 vCPUs (Intel Xeon)."]}}